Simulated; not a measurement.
{"title": "F* + H* → HF(g), at neighbouring atoms of two dimers in one row (Ge–F and Ge–H) on otherwise H-covered Ge(001)-2×1", "sort": "recombinative desorption", "process": "epitaxy on Ge from the vapour, or its doping, pretreatment or contamination", "equation": "F* + H* → HF(g)", "surface": "H-covered Ge(001)-2×1: rows of dimers, eight to a cell. Each dangling bond bears H, except at the reacting site. The site is neighbouring atoms of two dimers in one row (Ge and Ge), of which the first bears F and the second H. In the equation, * marks a group on the surface.", "series": [{"series": "recombinative desorption, as the reaction changes (crystal: Ge; face: (001)-2×1; cover of the other sites: H; site: neighbouring atoms of two dimers in one row)", "what_changes": "the reaction", "here": "F* + H* → HF(g), at neighbouring atoms of two dimers in one row (Ge–F and Ge–H)"}, {"series": "recombinative desorption, as the crystal changes (reaction: F* + H* → HF(g); face: (001)-2×1; cover of the other sites: H; site: neighbouring atoms of two dimers in one row)", "what_changes": "the crystal", "here": "Ge, at neighbouring atoms of two dimers in one row (Ge–F and Ge–H)"}, {"series": "recombinative desorption, as the site changes (reaction: F* + H* → HF(g); crystal: Ge; face: (001)-2×1; cover of the other sites: H)", "what_changes": "the site", "here": "at neighbouring atoms of two dimers in one row (Ge–F and Ge–H)"}, {"series": "recombinative desorption, as the cover of the other sites changes (reaction: F* + H* → HF(g); crystal: Ge; face: (001)-2×1; at neighbouring atoms of two dimers in one row (Ge–F and Ge–H))", "what_changes": "the cover of the other sites", "here": "H"}, {"series": "recombinative desorption, as the site's atoms change (reaction: F* + H* → HF(g); crystal: Ge; face: (001)-2×1; cover of the other sites: H; site: neighbouring atoms of two dimers in one row)", "what_changes": "the site's atoms", "here": "at neighbouring atoms of two dimers in one row (Ge–F and Ge–H)"}], "method": {"slab": "The slab has 7 atomic layers, and was built at the bulk's r²SCAN+rVV10 lattice constants. Its lowest two layers are held, as is the underside's ending of H. The top's reconstruction and cover were chosen, and weren't tested against others. For this record DFT relaxed all but the 64 held atoms of the slab's 160 (Ge₁₁₂H₄₇F), in a periodic cell of 16.00 by 16.00 Å at 90° (2.56 nm²) that is 22.5 Å high.", "dft": "Plane-wave PAW DFT in our DFT code, with a cutoff of 570 eV (around which the plane waves fade out), the single k-point (0.25, 0.25), Gaussian smearing of 0.02 eV and a dipole correction. Each gas is one molecule in a box, at the same cutoff. Structures were converged on r²SCAN+rVV10's own forces, to 0.03 eV/Å unless a doubt says otherwise, by our optimiser, in which a learned potential only chooses the next point. Each energy is then a single point with a search for lower electronic states, magnetic ones included. The values in HSE06-D3(BJ), rev-vdW-DF2 and RPBE are such single points on r²SCAN+rVV10's structures, and not those methods' own minima or saddles. RPBE has no dispersion term, so can put a state that dispersion binds, as it does a large adsorbed molecule, far too high.", "search": "Paths were searched with the potential PET-MAD (PET-MAD-S 1.6, learned from r²SCAN without spin), with D3(BJ) added. From 1 choice of reacting atoms it relaxed 95 poses with the bonds half made, tried to climb from 1 of them to saddles, and drove the bonds from 10 other starts, and found 11 paths, repeats included. One of the lowest paths was then tried in DFT. Each saddle has a negative curvature in DFT, and was followed down on both sides. A lower path, or another reaction altogether, may exist.", "clusters": "A value “on a cluster” is the slab's in HSE06-D3(BJ), plus the named method's less HSE06-D3(BJ)'s on H15FGe9, which is cut from each structure around the reacting atoms, with H on its 12 cut bonds. A gas is its own cluster. Those runs are our DFT code's, all-electron and scalar-relativistic, with the functionals in x2c-TZVPPall with added diffuse functions, and with no counterpoise correction. Whatever the cluster leaves out, such as most of a molecule's binding by dispersion, stays the hybrid's. As a test of the cut, the change from r²SCAN+rVV10 to HSE06-D3(BJ) in the barrier differs by 0.02 eV between cluster and slab, or 1% of that value.", "zero_point_terms": "They are harmonic, from the vibrations of 11 atoms at and around the reacting bonds, with all the others held. Each is for r²SCAN+rVV10's own states, and needn't suit a method whose value is between others."}, "known_errors": ["This sort of step missed our check against measurements. Against 6 measured barriers to the desorption of H₂ from Si, Ge and diamond, and of HCl and HBr from Ge, with zero-point terms added and the lowest of our mechanisms for each, r²SCAN+rVV10 was off by 0.33 eV on average (15% of their mean size), and too high in 4. On the same structures the error was 0.34 eV (15%) in HSE06-D3(BJ), 0.43 eV (19%) in rev-vdW-DF2, 0.49 eV (21%) in RPBE. Of 8 differences over 0.3 eV between those cases, r²SCAN+rVV10 had the right sign in 8, and was off by 0.63 eV (39%) on average. Most of the references rest on desorption peaks with an assumed prefactor, and are uncertain by about 15%. The largest misses, on diamond, are each for one mechanism. ", "In 94 random steps of this kind, a second search with two to four times the tries found a path more than 0.1 eV lower, or one with no barrier, in 6, where barriers averaged 1.0 eV. Six slower ones hadn't ended, and neither search can find a mechanism that wasn't among its routes.", "On our structures, mostly of non-metals, VASP's single points repeated 133 of r²SCAN+rVV10's barriers to 0.008 eV on average (1% of their mean size), and 159 reaction energies to 0.012 eV (1%). A finer k-mesh moved such values by under 0.01 eV on average (under 1%), and by 0.17 eV at most.", "Energies are electronic ones, extrapolated to no smearing, with no zero-point, thermal or entropy terms and no spin–orbit coupling. They hold for this slab and coverage, and the slab's size wasn't varied for this case."], "reacting_bonds": {"site_and_mechanism": "the two groups join and leave", "bonds_to_form": ["F159–H160"], "bonds_to_break": ["Ge15–H160"], "bonds_free_to_break_or_stay": ["Ge11–F159"]}, "outcome": "One saddle was found on the path. The path's largest rise is from the surface before the step to the products apart.", "values": [{"quantity": "barrier", "definition": "The energy of the saddle less that of the surface before the step.", "eV": {"r²SCAN+rVV10": 1.88, "HSE06-D3(BJ)": 1.94, "rev-vdW-DF2": 1.57, "RPBE": 1.67, "ωB97M-V on a cluster": 2.08}, "agreement": "The slab's 3 methods with dispersion span 0.37 eV, or 20% of r²SCAN+rVV10's value.", "zero_point_term_to_add_eV": {"r²SCAN+rVV10": -0.09}}, {"quantity": "reverse barrier", "definition": "The energy of the saddle less that of the path's end.", "eV": {"r²SCAN+rVV10": 0.22, "HSE06-D3(BJ)": 0.39, "rev-vdW-DF2": 0.28, "RPBE": 0.36, "ωB97M-V on a cluster": 0.4}, "agreement": "The slab's 3 methods with dispersion span 0.17 eV, or 77% of r²SCAN+rVV10's value.", "zero_point_term_to_add_eV": {"r²SCAN+rVV10": -0.12}}, {"quantity": "largest rise", "definition": "Each method's own largest rise from one state to a later one, between the reactants and the products, among the states that it calculated. In r²SCAN+rVV10 it's from the surface before the step to the products apart.", "eV": {"r²SCAN+rVV10": 2.05, "HSE06-D3(BJ)": 1.94, "rev-vdW-DF2": 1.59, "RPBE": 1.67, "ωB97M-V on a cluster": 2.09}, "agreement": "The slab's 3 methods with dispersion span 0.46 eV, or 22% of r²SCAN+rVV10's value.", "zero_point_term_to_add_eV": {"r²SCAN+rVV10": -0.02}}, {"quantity": "reaction energy", "definition": "The energy of the products apart less that of the surface before the step. It's negative where the step releases energy. The surface after is the lowest of 3 relaxed forms.", "eV": {"r²SCAN+rVV10": 2.05, "HSE06-D3(BJ)": 1.89, "rev-vdW-DF2": 1.59, "RPBE": 1.41, "ωB97M-V on a cluster": 2.09}, "agreement": "The slab's 3 methods with dispersion agree on the sign, and span 0.46 eV, or 22% of r²SCAN+rVV10's value. RPBE, without dispersion, has the same sign as r²SCAN+rVV10.", "zero_point_term_to_add_eV": {"r²SCAN+rVV10": -0.02}}, {"quantity": "reaction energy before anything leaves", "definition": "The energy of the path's end less that of the surface before the step.", "eV": {"r²SCAN+rVV10": 1.67, "HSE06-D3(BJ)": 1.55, "rev-vdW-DF2": 1.29, "RPBE": 1.3, "ωB97M-V on a cluster": 1.68}, "agreement": "The slab's 3 methods with dispersion agree on the sign, and span 0.38 eV, or 23% of r²SCAN+rVV10's value. RPBE, without dispersion, has the same sign as r²SCAN+rVV10.", "zero_point_term_to_add_eV": {"r²SCAN+rVV10": 0.03}}, {"quantity": "desorption energy of what leaves", "definition": "The energy of the products apart less that of the path's end. It includes the surface's relaxation afterwards, and no barrier to it was searched for.", "eV": {"r²SCAN+rVV10": 0.38, "HSE06-D3(BJ)": 0.35, "rev-vdW-DF2": 0.29, "RPBE": 0.11, "ωB97M-V on a cluster": 0.41}, "agreement": "The slab's 3 methods with dispersion agree on the sign, and span 0.09 eV, or 24% of r²SCAN+rVV10's value. RPBE, without dispersion, has the same sign as r²SCAN+rVV10.", "zero_point_term_to_add_eV": {"r²SCAN+rVV10": -0.05}}], "rate_constants": {"about": "log₁₀ of rates in s⁻¹ over one saddle at one site, by harmonic transition-state theory. Each takes its method's energies, and r²SCAN+rVV10's quantum vibrations of the atoms that the zero-point terms cover, with those under 50 cm⁻¹ raised to that. The spread is that of the methods with dispersion. It isn't the whole error, since tunnelling, other paths, anharmonic motion and the other atoms' entropy are left out. None is given where a barrier is too low for the theory, or from a molecule that the method binds by under 3kT. They haven't been checked against measurements, and aren't rates of growth or etching.", "tables": [{"of": "From the surface before the step over the saddle. The products lie above this saddle, so the whole step can be far slower.", "rates": [{"celsius": 300, "log10_per_second": {"r²SCAN+rVV10": -2.9, "HSE06-D3(BJ)": -3.4, "rev-vdW-DF2": -0.2, "RPBE": -1.0, "ωB97M-V on a cluster": -4.6}, "spread_in_decades": 4.4}, {"celsius": 400, "log10_per_second": {"r²SCAN+rVV10": -0.5, "HSE06-D3(BJ)": -1.0, "rev-vdW-DF2": 1.8, "RPBE": 1.1, "ωB97M-V on a cluster": -2.0}, "spread_in_decades": 3.8}, {"celsius": 500, "log10_per_second": {"r²SCAN+rVV10": 1.2, "HSE06-D3(BJ)": 0.9, "rev-vdW-DF2": 3.3, "RPBE": 2.7, "ωB97M-V on a cluster": 0.0}, "spread_in_decades": 3.3}]}, {"of": "Backwards from the path's end over the saddle. The molecule can desorb instead, so this doesn't rank gases by how readily they react.", "rates": [{"celsius": 300, "log10_per_second": {"r²SCAN+rVV10": 10.8, "HSE06-D3(BJ)": 9.3, "rev-vdW-DF2": 10.3, "RPBE": null, "ωB97M-V on a cluster": 9.2}, "spread_in_decades": 1.6}, {"celsius": 400, "log10_per_second": {"r²SCAN+rVV10": 10.9, "HSE06-D3(BJ)": 9.6, "rev-vdW-DF2": 10.5, "RPBE": null, "ωB97M-V on a cluster": 9.6}, "spread_in_decades": 1.3}, {"celsius": 500, "log10_per_second": {"r²SCAN+rVV10": 11.0, "HSE06-D3(BJ)": 9.9, "rev-vdW-DF2": 10.6, "RPBE": null, "ωB97M-V on a cluster": 9.8}, "spread_in_decades": 1.2}]}]}, "states": {"about": "All of these are r²SCAN+rVV10's, unless a key names another method. An atom's number is its place in the cell, and a bonded neighbour is any atom within about 1.3 times the sum of the covalent radii, which at a saddle can be a mere contact. Energies count from the surface before the step, with any arriving gas far away. An imaginary wavenumber is from DFT's curvature along a direction that the optimiser's model gave, so its size is a lower limit. Stiff vibrations are the harmonic ones above 1300 cm⁻¹, of the atoms around the reacting bonds alone. Bader's charges are left out where their basins were doubtful, and on a slab with covalent bonds between like atoms, where their signs can mislead. Löwdin's are on another scale, and are too positive by the electrons that their orbitals miss, as their mean shows. A slab's gap and edges are those of the whole thin slab at its k-points, surface states and underside included, so they aren't the material's own. Those points omit Γ, so they can overstate even the slab's gap, and serve only to compare states. Where a molecule has no bound empty level, its LUMO is a state of its box. The dipole is the whole cell's, and is positive where its positive end is on top.", "in_order": [{"state": "the surface before the step", "is": "a minimum", "energy_eV": 0.0, "lengths_Å": {"F159–H160": 4.01, "Ge15–H160": 1.54, "Ge11–F159": 1.76}, "stiff_vibrations_per_cm": [2054, 2062, 2066], "bonded_neighbours_Å": {"Ge11": "F159 1.76, Ge23 2.45, Ge27 2.45, Ge12 2.51", "Ge15": "H160 1.54, Ge27 2.45, Ge31 2.45, Ge16 2.49", "F159": "Ge11 1.76", "H160": "Ge15 1.54"}, "loewdin_charges_e": {"Ge11": 0.59, "Ge15": 0.1, "F159": -0.49, "H160": -0.01, "mean of all atoms": 0.03}, "gap_eV": {"r²SCAN+rVV10": 1.78, "HSE06-D3(BJ)": 2.17}, "band_edges_from_the_vacuum_eV": {"r²SCAN+rVV10": {"highest_filled": -5.26, "lowest_empty": -3.48}, "HSE06-D3(BJ)": {"highest_filled": -5.44, "lowest_empty": -3.27}}, "dipole_e_Å": -0.02}, {"state": "the path's start", "is": "a minimum", "energy_eV": 0.0, "lengths_Å": {"F159–H160": 4.01, "Ge15–H160": 1.54, "Ge11–F159": 1.76}}, {"state": "the saddle", "is": "a saddle", "energy_eV": 1.88, "lengths_Å": {"F159–H160": 1.19, "Ge15–H160": 1.87, "Ge11–F159": 2.05}, "angles_deg": {"Ge15–H160–F159": 155, "Ge11–F159–H160": 107}, "imaginary_wavenumber_per_cm": 965, "stiff_vibrations_per_cm": [2037, 2061], "bonded_neighbours_Å": {"Ge11": "F159 2.05, Ge27 2.43, Ge23 2.49, Ge12 2.50", "Ge15": "H160 1.87, Ge27 2.48, Ge31 2.52, Ge16 2.52", "F159": "H160 1.19, Ge11 2.05", "H160": "F159 1.19, Ge15 1.87"}, "loewdin_charges_e": {"Ge11": 0.4, "Ge15": -0.15, "F159": -0.41, "H160": 0.28, "mean of all atoms": 0.03}, "gap_eV": {"r²SCAN+rVV10": 1.65, "HSE06-D3(BJ)": 2.05}, "dipole_e_Å": 0.09}, {"state": "the path's end", "is": "a minimum", "energy_eV": 1.67, "lengths_Å": {"F159–H160": 0.95, "Ge15–H160": 2.44, "Ge11–F159": 2.56}, "stiff_vibrations_per_cm": [2025, 2059, 3400], "bonded_neighbours_Å": {"Ge11": "Ge27 2.43, Ge23 2.44, Ge12 2.50", "Ge15": "Ge27 2.52, Ge31 2.52, Ge16 2.56", "F159": "H160 0.95", "H160": "F159 0.95"}, "loewdin_charges_e": {"Ge11": 0.29, "Ge15": -0.2, "F159": -0.42, "H160": 0.47, "mean of all atoms": 0.03}, "gap_eV": {"r²SCAN+rVV10": 1.19, "HSE06-D3(BJ)": 1.57}, "dipole_e_Å": 0.07}, {"state": "the surface after the step", "is": "a minimum", "stiff_vibrations_per_cm": [2024, 2050], "bonded_neighbours_Å": {"Ge11": "Ge27 2.51, Ge23 2.52, Ge12 2.58", "Ge15": "Ge27 2.42, Ge31 2.43, Ge16 2.51"}, "loewdin_charges_e": {"Ge11": -0.1, "Ge15": 0.18, "mean of all atoms": 0.03}, "gap_eV": {"r²SCAN+rVV10": 0.87, "HSE06-D3(BJ)": 1.2}, "band_edges_from_the_vacuum_eV": {"r²SCAN+rVV10": {"highest_filled": -5.06, "lowest_empty": -4.19}, "HSE06-D3(BJ)": {"highest_filled": -5.19, "lowest_empty": -3.99}}, "dipole_e_Å": 0.12}, {"state": "the leaving gas", "is": "a molecule of HF", "lengths_Å": {"F159–H160": 0.92}, "stiff_vibrations_per_cm": [4093], "bonded_neighbours_Å": {"F159": "H160 0.92", "H160": "F159 0.92"}, "loewdin_charges_e": {"F159": -0.46, "H160": 0.53, "mean of all atoms": 0.04}, "homo_lumo_gap_eV": {"r²SCAN+rVV10": 9.74, "HSE06-D3(BJ)": 10.74}}]}, "structures": {"about": "Positions in Å of the reacting groups and the atoms that hold them, with the vacuum along +z. The slab is periodic in its plane, so two bonded atoms may be printed a cell apart. The minima and saddles are r²SCAN+rVV10's.", "the path's start": "Ge11 8.78 8.00 15.27; Ge12 11.29 8.00 15.34; Ge15 8.76 12.01 15.34; Ge16 11.25 12.00 15.34; Ge23 8.10 5.97 14.07; Ge27 8.10 10.03 14.07; Ge31 8.12 14.00 14.07; F159 8.18 8.00 16.92; H160 8.22 12.01 16.78", "the saddle": "Ge11 8.82 8.19 15.07; Ge12 11.31 8.05 15.30; Ge15 8.68 11.85 15.59; Ge16 11.19 11.97 15.35; Ge23 8.05 6.00 14.17; Ge27 8.17 10.18 13.83; Ge31 8.11 13.87 14.20; F159 8.32 9.14 16.82; H160 8.33 10.30 16.60", "the path's end": "Ge11 8.84 8.09 14.94; Ge12 11.32 8.03 15.28; Ge15 8.63 11.99 15.74; Ge16 11.17 12.01 15.38; Ge23 8.06 5.94 14.08; Ge27 8.12 10.22 14.02; Ge31 8.13 13.88 14.16; F159 8.29 9.03 17.25; H160 8.25 9.96 17.04"}, "run_times": ["relaxations with the learned potential PET-MAD and D3(BJ) (160 atoms): 26 s on 8 vCPUs (AMD EPYC).", "search for the step's paths with the learned potential PET-MAD and D3(BJ) (160 atoms): 972 s on 16 vCPUs (AMD EPYC).", "r²SCAN+rVV10 relaxation in our DFT code, with the learned potential PET-MAD choosing the steps, 8 runs (158 to 162 atoms): 134 to 522 s each on 16 vCPUs (AMD EPYC, Intel Xeon).", "r²SCAN+rVV10 single point in our DFT code, with a search for lower electronic states, 10 runs (158 to 160 atoms): 348 to 1,276 s each on 16 vCPUs (AMD EPYC, AMD EPYC 9755, Intel Xeon).", "r²SCAN+rVV10 search for saddles and their ends in our DFT code, with the learned potential PET-MAD choosing the steps (160 atoms): 1,676 s on 16 vCPUs (AMD EPYC).", "r²SCAN+rVV10 relaxation of a molecule in our DFT code, with the learned potential PET-MAD choosing the steps (2 atoms): 14 s on 8 vCPUs (AMD EPYC).", "r²SCAN+rVV10 single point of a molecule in our DFT code, with a search for lower electronic states (2 atoms): 22 s on 8 vCPUs (AMD EPYC 9755).", "rev-vdW-DF2 single point of a molecule in our DFT code, with a search for lower electronic states (2 atoms): 18 s on 8 vCPUs (AMD EPYC).", "RPBE single point of a molecule in our DFT code, with a search for lower electronic states (2 atoms): 11 s on 8 vCPUs (AMD EPYC).", "HSE06-D3(BJ) single point of a molecule in our DFT code, with a search for lower electronic states (2 atoms): 12 s on 8 vCPUs (AMD EPYC 9755).", "rev-vdW-DF2 single point in our DFT code, with a search for lower electronic states (160 atoms): 363 s on 16 vCPUs (Intel Xeon).", "RPBE single point in our DFT code, with a search for lower electronic states (160 atoms): 472 s on 16 vCPUs (Intel Xeon).", "HSE06-D3(BJ) single point in our DFT code, with a search for lower electronic states (160 atoms): 46 s on one H100.", "rev-vdW-DF2 single points on 3 structures in our DFT code, with a search for lower electronic states (160 atoms): 3,078 s on 16 vCPUs (Intel Xeon).", "RPBE single points on 3 structures in our DFT code, with a search for lower electronic states (160 atoms): 1,119 s on 16 vCPUs (Intel Xeon).", "HSE06-D3(BJ) single points on 3 structures in our DFT code, with a search for lower electronic states (160 atoms): 134 s on one H100.", "r²SCAN+rVV10 force constants by finite differences in our DFT code, 4 runs (158 to 160 atoms): 1,771 to 1,919 s each on 16 vCPUs (AMD EPYC).", "r²SCAN+rVV10 force constants by finite differences in our DFT code (2 atoms): 46 s on 8 vCPUs (AMD EPYC 9755).", "single points of a molecule or a capped cluster in HSE06-D3(BJ), ωB97M-V, r²SCAN+rVV10, in a triple-zeta basis, in our DFT code, 3 runs (25 atoms): 29 to 39 s each on 16 vCPUs (AMD EPYC, Intel Xeon 6975P-C).", "single points of a molecule or a capped cluster in HSE06-D3(BJ), ωB97M-V, r²SCAN+rVV10, in a triple-zeta basis, in our DFT code, 2 runs (2 to 23 atoms): 3 to 52 s each on 8 vCPUs (AMD EPYC 9755)."]}